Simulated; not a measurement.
{"formula": "ScMn2Ga5", "space_group": "I4/mmm", "property": "surface energy and work function", "of": {"face": "(1 0 1)", "terminations": ["Ga, with Mn at 0.47 Å beneath it as cut", "Ga, with Ga at 0.52 Å and Mn at 1.00 Å beneath it as cut"]}, "method": {"name": "r²SCAN on a slab", "program": "dft", "known_error": "In our r²SCAN tests on four faces of Fe and Ni, work functions were 0.25 to 1.0 eV too low, and Fe's mean surface energy matched measurement; other magnets' are untested."}, "notes": ["The slab was started in the crystal's magnetic order, and no other was tried at the face.", "The surface stress is rough: in our test on one face of a metal, it went from 0.8 to 1.9 N/m with the mesh and the thickness.", "The moments are sizes, for each element's outermost atoms, however deep those lie. Each is within a sphere whose radius is about 0.4 of its atom's shortest bond, so a change in that bond at the face changes the value by that alone.", "The cut breaks 24.8 Ga–Ga (2.81 to 2.91 Å), 12.4 Mn–Ga (2.60 to 2.77 Å), 12.4 Sc–Ga (2.81 to 2.91 Å) and 6.2 Mn–Mn (2.82 Å) bonds per nm², for the two new faces together.", "The slab's two sides differ, so its energy and stress are their means, and any pair of numbers is in the order of the terminations.", "The slab is bare and stoichiometric. A learned potential (PET-OMat) chose its cut and starting positions, from which r²SCAN relaxed it, with its middle held. A reconstruction may have been missed, and no other thickness was tried.", "The remaining notes are on the crystal's structure and ground state.", "r²SCAN can give a metal moments that are too large, or that the real one lacks, and can choose the wrong order."], "structure": {"cell": {"a": 3.974, "c": 15.739}, "sites": [["Sc", "2a", 0, 0, 0], ["Mn", "4e", 0, 0, 0.2416], ["Ga", "2b", 0, 0, 0.5], ["Ga", "8g", 0, 0.5, 0.1354]], "relaxed_in": "r²SCAN", "starting_structure": "a calculated one from the Alexandria database", "slab": {"atoms": 48, "thickness_A": 11.6, "surface_cell": {"a": 3.97, "b": 16.23, "gamma": 90.0}}}, "values": {"mean_surface_energy_J_per_m2": 1.25, "work_function_eV": [4.6, 4.33], "mean_tensile_surface_stress_averaged_over_directions_N_per_m": 1.0, "outer_atoms_move_out_from_slab_middle_A": [{"Ga": -0.04}, {"Ga": -0.05}], "moment_within_spheres_of_topmost_atoms_μB": [{"Mn": 3.92}, {"Mn": 3.75}], "their_moment_within_spheres_in_the_crystal_μB": [{"Mn": 3.4}, {"Mn": 3.4}]}, "ground_state": {"method": "r²SCAN", "program": "dft", "energy_above_hull_meV_per_atom": 6, "magnetic_order": "antiferromagnetic"}, "notes_on_the_results": {"notes": ["Another cut of this face gives 1.21 J/m²."]}, "run_times": {"this_property": ["The learned potential PET-OMat, first guess at the structure, which DFT may not use (16 atoms): 10 s on 4 vCPUs (AMD EPYC).", "The learned potential PET-OMat, screening and relaxations of candidate slabs, 4 runs (at most 96 atoms): from 43 s (1 face) to 3.8 min (13 faces) on 16 vCPUs, summing to 6.9 min.", "r²SCAN relaxation in a fixed cell (16 atoms, 100 k-points, spin-polarised, cell with vacuum, 5 steps): 74 s on 4 vCPUs (Intel Xeon 6975P-C).", "r²SCAN relaxation in a fixed cell (96 atoms, 15 k-points, spin-polarised, cell with vacuum, 6 steps): 7.2 min on 16 vCPUs (AMD EPYC).", "r²SCAN single point (16 atoms, 196 k-points, spin-polarised, cell with vacuum): 62 s on 4 vCPUs (Intel Xeon 6975P-C).", "r²SCAN single point, 3 runs (spin-polarised): from 3 s (16 atoms, 980 k-points) to 13 s (96 atoms, 28 k-points, cell with vacuum) on one H100 GPU, summing to 24 s.", "r²SCAN relaxation in a fixed cell, 2 runs (spin-polarised, cell with vacuum, 6 steps): 6.7 min (64 atoms, 20 k-points) and 7.6 min (48 atoms, 30 k-points) on 16 vCPUs (Intel Xeon).", "r²SCAN single point, 3 runs (spin-polarised): from 1.9 min (48 atoms, 56 k-points, cell with vacuum) to 9.7 min (64 atoms, 42 k-points, cell with vacuum) on 16 vCPUs, summing to 14 min.", "r²SCAN single point (16 atoms, 952 k-points, spin-polarised): 5.4 min on 4 vCPUs (AMD EPYC).", "Together these used 12 vCPU-hours and 24 s of an H100.", "These runs were for 4 cuts of its faces together."]}}